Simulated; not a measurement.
{"formula": "TiVB3", "space_group": "Cmcm", "property": "plasma frequency and Fermi velocity", "method": {"name": "r²SCAN", "program": "The DFT code and BoltzTraP2 26.3.1", "known_error": "In our tests on 28 metals, its plasma frequencies missed the measured ones by 13% in the median and were mostly too high, most of all in the magnets Fe and FeSn, at 1.7 and 2.6 times the measured."}, "notes": ["BoltzTraP2 interpolated the bands from 2613 irreducible k-points. The sums over the Fermi surface are at 300 K, without spin–orbit coupling. The plasma frequency is Drude's, unscreened. All electrons are taken to have one mean free path λ, which isn't calculated. Correlations that make electrons heavier are left out."], "structure": {"cell": {"a": 3.13, "b": 18.498, "c": 3.001}, "sites": [["Ti", "4c", 0, 0.0714, 0.25], ["V", "4c", 0, 0.7941, 0.25], ["B", "4c", 0, 0.3812, 0.25], ["B", "4c", 0, 0.4761, 0.25], ["B", "4c", 0, 0.6696, 0.25]], "relaxed_in": "r²SCAN", "starting_structure": "a calculated one from the Alexandria database"}, "values": {"plasma_frequency_eV": 3.22, "rms_fermi_velocity_1e5_m_per_s": 4.81, "resistivity_times_mean_free_path_1e-16_ohm_m2": 24.5, "lowest_plasma_frequency_eV": 3.05, "highest_plasma_frequency_eV": 3.41, "resistivity_times_mean_free_path_along_best_axis_1e-16_ohm_m2": 21.1, "resistivity_times_mean_free_path_along_worst_axis_1e-16_ohm_m2": 29.3}, "ground_state": {"method": "r²SCAN", "program": "dft", "energy_above_hull_meV_per_atom": 21, "magnetic_order": "none"}, "notes_on_the_results": {"notes": ["The plasma frequency is 3.41 eV along c, 3.18 along a and 3.05 along b, with a root mean square of 3.22. On their own k-mesh, these sums have 0.15 states per eV and atom at the Fermi level.", "The resistivity times λ is 21.1 × 10⁻¹⁶ Ω m² along c, 24.4 along a and 29.3 along b, with a harmonic mean of 24.5."]}, "run_times": {"this_property": ["r²SCAN single point with band energies, 8 runs (10 atoms, 640 k-points): from 6 s (bands at 320 k-points) to 13 s (bands at 1,036 k-points) on 16 vCPUs (AMD EPYC), summing to 77 s.", "BoltzTraP2, band interpolation and Boltzmann transport, 4 runs (10 atoms, 4 bands): from 3 s (160 irreducible k-points) to 43 s (2,613 irreducible k-points) on 4 vCPUs (AMD EPYC), summing to 62 s.", "Together these used 25 vCPU-minutes."]}}